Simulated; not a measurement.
{"series": "Capture at the levels of Sn_Ga–v_Ga in crystalline InGaZnO₄, with Ga and Zn ordered in rows", "what_changes": "the charge", "about": "These values are gathered from the members' own records, and the series may have further members that aren't given here. A pair of members is compared in the methods that have both. The methods disagree on it if two put it in opposite orders, each by more than any stated margin, and it's otherwise too close to tell if one is within that margin. Signs are counted likewise. A percentage is null where the mean size is within the margin. Agreement between methods doesn't show that they're right.", "quantities": [{"quantity": "the level above the valence band, in eV", "methods_and_checks": ["DFT, in supercells of 120 to 224 sites, with the screened hybrid HSE06, r²SCAN with 1/ε∞ of exact exchange (DD-r²SCAN), the middle-range hybrid HISS and plain r²SCAN. Each has its own band edges and its own curves, along the line between the two charges' minima. A small v is a vacancy. HSE06's levels passed their lab check, missing 55 measured ones, mostly in Si, Ge and GaN, by 0.13 eV on average (10% of the gap), while HISS's and r²SCAN's failed it. HSE06's differences within a host missed by 0.14 eV, nearly their own mean size, its only three in oxides were about 0.4 eV too shallow, and no gate oxide or silicon nitride was checked."], "members": [{"member": "(0/-1)", "note": "0 is never the stable charge. -1 is never the stable charge. Its own record has further notes.", "HSE06": 1.09, "DD-r²SCAN": 1.74, "HISS": 1.63, "r²SCAN": 0.35}, {"member": "(-1/-2)", "note": "-1 is never the stable charge. Its own record has further notes.", "HSE06": 1.3, "DD-r²SCAN": 1.96, "HISS": 1.85, "r²SCAN": 0.72}], "agreement": {"margin": 0.03, "all methods": {"on_each_member's_sign": {"disagree": 0}, "on_each_pair's_order": {"disagree": 0}}, "DD-r²SCAN against HSE06": {"on_each_member's_sign": {"disagree": 0}, "on_each_pair's_order": {"disagree": 0}, "mean_difference": 0.655, "mean_absolute_difference_as_percent_of_the_mean_size": 54.8, "mean_absolute_difference_in_changes_between_members_as_percent_of_their_mean_size": 4.8}, "HISS against HSE06": {"on_each_member's_sign": {"disagree": 0}, "on_each_pair's_order": {"disagree": 0}, "mean_difference": 0.545, "mean_absolute_difference_as_percent_of_the_mean_size": 45.6, "mean_absolute_difference_in_changes_between_members_as_percent_of_their_mean_size": 4.8}, "r²SCAN against HSE06": {"on_each_member's_sign": {"disagree": 0}, "on_each_pair's_order": {"disagree": 0}, "mean_difference": -0.66, "mean_absolute_difference_as_percent_of_the_mean_size": 55.2, "mean_absolute_difference_in_changes_between_members_as_percent_of_their_mean_size": 76.2}}}, {"quantity": "the mean of the two charges' relaxation energies, in eV", "methods_and_checks": ["DFT, in supercells of 120 to 224 sites, with the screened hybrid HSE06, r²SCAN with 1/ε∞ of exact exchange (DD-r²SCAN), the middle-range hybrid HISS and plain r²SCAN. Each has its own band edges and its own curves, along the line between the two charges' minima. A small v is a vacancy. These missed their lab check: 20 in HSE06, mostly in GaN, were too large by 0.17 eV on average (53% of their mean), as an offset and not a factor, though changes within a host were good to 28%."], "members": [{"member": "(0/-1)", "note": "0 is never the stable charge. -1 is never the stable charge. Its own record has further notes.", "HSE06": 0.96, "DD-r²SCAN": 1.2, "HISS": 1.31, "r²SCAN": 0.37}, {"member": "(-1/-2)", "note": "-1 is never the stable charge. Its own record has further notes.", "HSE06": 0.96, "DD-r²SCAN": 1.19, "HISS": 1.3, "r²SCAN": 0.42}], "agreement": {"margin": 0.03, "all methods": {"on_each_member's_sign": {"disagree": 0}, "on_each_pair's_order": {"agree": 0, "disagree": 0}}, "DD-r²SCAN against HSE06": {"on_each_member's_sign": {"disagree": 0}, "on_each_pair's_order": {"agree": 0, "disagree": 0}, "mean_difference": 0.235, "mean_absolute_difference_as_percent_of_the_mean_size": 24.5, "mean_absolute_difference_in_changes_between_members_as_percent_of_their_mean_size": null}, "HISS against HSE06": {"on_each_member's_sign": {"disagree": 0}, "on_each_pair's_order": {"agree": 0, "disagree": 0}, "mean_difference": 0.345, "mean_absolute_difference_as_percent_of_the_mean_size": 35.9, "mean_absolute_difference_in_changes_between_members_as_percent_of_their_mean_size": null}, "r²SCAN against HSE06": {"on_each_member's_sign": {"disagree": 0}, "on_each_pair's_order": {"agree": 0, "disagree": 0}, "mean_difference": -0.565, "mean_absolute_difference_as_percent_of_the_mean_size": 58.9, "mean_absolute_difference_in_changes_between_members_as_percent_of_their_mean_size": null}}}, {"quantity": "the classical barrier to capturing an electron, in eV, where the level is in the gap and the curves give one under 2.5", "methods_and_checks": ["DFT, in supercells of 120 to 224 sites, with the screened hybrid HSE06, r²SCAN with 1/ε∞ of exact exchange (DD-r²SCAN), the middle-range hybrid HISS and plain r²SCAN. Each has its own band edges and its own curves, along the line between the two charges' minima. A small v is a vacancy. These missed their lab check: half of 16 in HSE06 were 0.12 to 2.3 eV where the measured activation energy is under 0.09, so a high one doesn't show that the real capture is slow."], "members": [{"member": "(0/-1)", "note": "0 is never the stable charge. -1 is never the stable charge. Its own record has further notes. HSE06's and DD-r²SCAN's rest on an extended curve."}, {"member": "(-1/-2)", "note": "-1 is never the stable charge. Its own record has further notes.", "HSE06": 0.05}]}, {"quantity": "the classical barrier to capturing a hole, in eV, where the level is in the gap and the curves give one under 2.5", "methods_and_checks": ["DFT, in supercells of 120 to 224 sites, with the screened hybrid HSE06, r²SCAN with 1/ε∞ of exact exchange (DD-r²SCAN), the middle-range hybrid HISS and plain r²SCAN. Each has its own band edges and its own curves, along the line between the two charges' minima. A small v is a vacancy. These missed their lab check: half of 16 in HSE06 were 0.12 to 2.3 eV where the measured activation energy is under 0.09, so a high one doesn't show that the real capture is slow."], "members": [{"member": "(0/-1)", "note": "0 is never the stable charge. -1 is never the stable charge. Its own record has further notes. HSE06's, DD-r²SCAN's and HISS's rest on an extended curve.", "HSE06": 0.04, "HISS": 0.08, "r²SCAN": 0.0}, {"member": "(-1/-2)", "note": "-1 is never the stable charge. Its own record has further notes. HSE06's, HISS's and r²SCAN's rest on an extended curve.", "HSE06": 0.09, "r²SCAN": 0.07}]}]}